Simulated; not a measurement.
{"title": "A matched pair for the selective deposition of HfO₂: Hf(NMe₂)₄, with no inhibitor, on NiSi(010) and on HfO₂", "precursor": "Hf(NMe₂)₄ [tetrakis(dimethylamido)hafnium]", "series": ["Selective deposition: Hf(NMe₂)₄ [tetrakis(dimethylamido)hafnium], with no inhibitor, on two surfaces. The first is each member in turn, and the second is amorphous HfO₂ with 6.7 OH per nm²"], "method": "Plane-wave PAW DFT, on periodic slabs. Learned potentials quenched any glass and proposed the poses and paths, and r²SCAN+rVV10 refined the lowest, so it gives the structures, bond lengths and charges. The other functionals' energies are single points on those structures, with hybrids only where the slab has a gap. A lower pose or path may exist, and only a few sorts of first reaction were searched.", "known_errors": "Such calculations failed our test of whether they predict a measured selectivity. A kinetic rule, which we fixed beforehand, turned their energies into a call of growth on one surface, on the other, or with no selectivity. It was right for 22 of 50 published cases (44%), where always saying “no selectivity” is right for 25. Of the 25 selective cases it got 6 and had 3 backwards, and it called 9 of the other 25 selective. Where all the functionals agreed it was right for 19 of 38. On 24 further cases it got 11, as does that same guess. This tests the slabs, the energies and that rule together, and says nothing of any one energy's accuracy. The simpler comparisons of rates that are given here weren't tested themselves, and neither they nor the methods' agreement should be read as a forecast of whether or where a film grows. Each surface is one small, ideal patch, which is taken to stay as it is. A rate is that of the most reactive site that was found, however scarce, so a face with few such sites can seem as reactive as one with many. Steps, grain boundaries, dirt, later reactions, the precursor's decomposition in the gas and the growth of nuclei are left out, so a ratio of first steps' rates isn't a film's selectivity. This method's transition states missed our check against measurements: r²SCAN+rVV10 put 18 of 19, mostly of small molecules on silicon and metals, lower against the gas than experiments do, and was off by 0.38 eV on average (76% of their mean size, or 3.7 decades in a rate at 250 °C), and rev-vdW-DF2 by 0.30 eV (59%). A second check judged r²SCAN+rVV10's mean errors by pass marks that we fixed beforehand. Its measurements are mostly of small molecules, and its desorptions mostly of weakly bound ones, near 200 K. The 55 free-energy barriers to desorption from metals were 22% off, mostly too high, which passes, but is no better than guessing one value for all (rev-vdW-DF2 was 30% off, mostly too low, and misses). Without Au and Ag r²SCAN+rVV10's error is 32%, which would miss. The 31 on bare oxides and graphite were 18% off, which passes (rev-vdW-DF2 was 29% off, and misses). The 20 prefactors of desorption were 1.5 decades off, mostly too high, which only just passes, but is no better than guessing one value for all. The 16 free-energy barriers to a first reaction on metals were 26% off, mostly too low, which misses (rev-vdW-DF2 was 26% off, mostly too low, and misses). The 14 free-energy barriers to a layer's decomposition on metals were 51% off, mostly too high, which misses, and is no better than guessing one value for all (rev-vdW-DF2 was 50% off, and misses). The worst was four times too high, in a perfect layer that left its fragments no free site, and 3 more layers gave no value. The 10 chances that a precursor reacts at a collision were 4.2 decades off, too high in 8, which misses, and is no better than guessing one value for all (rev-vdW-DF2 was 4.0 decades off, too high in 8, and misses). About half of those references are our estimates from the dose that saturates a face, whereas the calculation is for its best site. The 12 chances that H₂ or CH₄ reacts at a collision with a metal were 1.6 decades off, too high in 12, which passes (rev-vdW-DF2 was 1.0 decades off, too high in 10, and passes). The 43 full layers' densities were 27% off, which misses. On metals the outcome was right for 42 of 43 molecules that react on heating, and 18 of 27 that leave whole, which misses. Another 5 of its slowest cases hadn't ended. No rate was checked for a precursor of Mo, Ru or Hf, on a native oxide, or for any precursor on a layer. The NiSi(010) slab isn't in its lowest form. The values here count from the slab as it was prepared, unless they say otherwise. We didn't test whether a state has taken a lower form.", "definitions": "Energies are electronic ones, in eV, with no zero-point term. A binding energy, a top and a reaction energy count from the surface and the molecule apart, and are negative where they lie lower. A reaction's top is its highest saddle, or what stands in for one, and its products may lie higher still. Its barrier is that top above the whole molecule's bound state, as it's given. No barrier was searched between that state and the gas or a path's start, so the desorption barrier is taken as the binding's size. A reaction's values are those of the site where its path was followed, and its product may lie lower at another. A table of the fastest reaction's rates takes each method's own fastest at each temperature. A star marks what is bound to the surface, and ·H a molecule or ligand that has taken up a hydrogen.", "rates": {"about": "Rates are by transition-state theory, from each named method's energies on r²SCAN+rVV10's structures, with a value for each temperature. The spread is the range of the methods' logarithms. rev-vdW-DF2 and optB88-vdW are close kin, so their agreement shows little. Gases are ideal, with their translation, rigid rotation, symmetry number and spin. Calculated vibrations are r²SCAN+rVV10's harmonic ones, of the whole molecule and of the surface's light atoms that it engages. A small imaginary one counts as real, and any under 50 cm⁻¹ is raised to that. Estimated vibrations come from a rule of ours, which turns a gas's rigid motions into soft vibrations and is fitted to calculated ones, so their prefactors are only typical ones. On 919 calculated states, most of them outside that fit, it misses the free energy's thermal part by 12% on average (about 13-fold in a rate at 280 °C), and by far more with bulky ligands, so it's shifted to match a like calculated state where there is one. Every site is taken to cover 0.2 nm², to match the calculated one, to ignore its neighbours and to trap each molecule that strikes it while it's empty. Desorption follows from that by detailed balance. “At once” marks a constant over kT/h, about 10¹³ s⁻¹, where this theory fails and no spread is given. A reaction's rate is how fast an unreacted site is converted for good, if that were its only reaction. A product can fall back until its by-product leaves, or until a further step uses it up, which is assumed to take a second. Only the time that a site spends unreacted is counted, so a rate can exceed that step's. An H atom that splits off an arriving molecule on a metal is assumed not to return. The rate includes the wait for a molecule, so it can't exceed the collisions, and methods that all reach that limit may still differ on the barrier. Tunnelling, other conformers and a weakly bound molecule's free gliding are left out, so the spread isn't the whole error. These are single steps on an ideal face, and not rates of growth.", "celsius": [150, 250, 350], "pressures_Pa": {"precursor": 10}}, "surfaces": {"NiSi(010)": {"is": "bare NiSi(010), in the setting Pnma, whose b is the shortest axis", "note": "This five-layer slab takes a (1×2) distortion of up to 0.5 Å, which is calculated and not a measured one, and an adsorbate can change it.", "work_function_eV": {"r²SCAN+rVV10": 4.78}}, "HfO₂": {"is": "amorphous HfO₂ with 6.7 OH per nm²", "note": "This is one patch of 1.2 nm² of one glass, whose sites differ from each other and from other patches'.", "slab's_band_edges_from_the_vacuum_eV": {"r²SCAN+rVV10": {"highest_filled": -5.69, "lowest_empty": -1.4}, "HSE06-D3(BJ)": {"highest_filled": -6.39, "lowest_empty": -1.07}}}}, "precursor_on_the_clean_surfaces": {"NiSi(010)": {"cell": "1.13 nm², 80 atoms before the gas, 3×3 k-points and 510 eV", "doubts": ["Some of these results are doubtful; see the notes after them."], "whole_molecule": {"held_by": "2 bonds between its N and the face's Si and 1 bond between its Hf and the face's Si", "shortest_distances_Å": {"its N to the face's Si": 1.86, "its Hf to the face's Si": 2.97}, "its_most_stretched_bond": "Hf–N, by 17%", "bader_charge_of_the_bound_molecule_e": -0.39, "binding_energy_eV": {"r²SCAN+rVV10": -3.66, "rev-vdW-DF2": -3.04, "optB88-vdW": -3.14, "spread": "0.62 eV (17%)"}, "vibrations": "calculated", "desorption": {"log10_rate_constant_per_second": {"r²SCAN+rVV10": [-17.2, -9.2, -3.8], "rev-vdW-DF2": [-9.8, -3.2, 1.2], "optB88-vdW": [-11.0, -4.2, 0.4], "spread": [7.4, 6.0, 5.0]}}}, "fastest_reaction_by_r²SCAN+rVV10_at_250_C": {"equation": "Hf(NMe₂)₄ → Hf(NMe₂)₃* + NMe₂*, with further changes of bonds", "doubts": ["Some of these results are doubtful; see the notes after them."], "sort": "scission of its Hf–NMe₂ bond", "lengths_at_its_top_Å": {"Hf–N, parting": 3.55}, "bader_charge_of_the_gas's_atoms_at_its_end_e": -0.96, "vibrations": "calculated", "notes_on_the_results": {"doubts": ["Another proposed path, which might be lower, came to nothing in DFT.", "Bonds other than its own changed too, and the energies include that.", "On its path the molecule comes near its periodic image, so the values include that contact."]}}, "other_reactions": [{"equation": "Hf(NMe₂)₄ → C₈H₂₃HfN₄* + H*, by C–H scission", "doubts": ["Some of these results are doubtful; see the notes after them."], "notes_on_the_results": {"doubts": ["On its path the molecule comes near its periodic image, so the values include that contact.", "Its reaction energy is that of a lower form of the product, to which no way was calculated."]}}], "notes_on_the_results": {"doubts": ["The bound molecule comes within 2.1 Å of its periodic image, so its energy includes that contact."]}}, "HfO₂": {"cell": "1.19 nm², 105 atoms before the gas, 1×1 k-points and 540 eV", "doubts": ["Some of these results are doubtful; see the notes after them."], "whole_molecule": {"held_by": "1 bond between its Hf and the face's O, 1 bond between its N and the face's Hf and 1 hydrogen bond between its N and the face's H", "shortest_distances_Å": {"its Hf to the face's O": 2.13, "its N to the face's Hf": 2.33, "its N to the face's H": 1.88}, "its_most_stretched_bond": "Hf–N, by 11%", "bader_charge_of_the_bound_molecule_e": 0.07, "binding_energy_eV": {"r²SCAN+rVV10": -2.19, "rev-vdW-DF2": -1.83, "optB88-vdW": -2.14, "HSE06-D3(BJ)": -2.18, "ωB97M-V": -2.24, "spread": "0.41 eV (19%)"}, "vibrations": "calculated", "desorption": {"log10_rate_constant_per_second": {"r²SCAN+rVV10": [-2.5, 2.2, 5.5], "rev-vdW-DF2": [5.7, 8.3], "optB88-vdW": [-1.9, 2.7, 5.9], "HSE06-D3(BJ)": [-2.4, 2.3, 5.5], "ωB97M-V": [-3.2, 5.0]}}}, "fastest_reaction_by_r²SCAN+rVV10_at_250_C": {"equation": "O–H* + Hf(NMe₂)₄ → O–Hf(NMe₂)₃* + HNMe₂", "doubts": ["Some of these results are doubtful; see the notes after them."], "sort": "exchange of its NMe₂ with the face's O–H", "lengths_at_its_top_Å": {"O–H, parting": 1.1, "H–N, forming": 1.5, "Hf–O, forming": 2.56}, "desorption_barrier_of_the_by_product_eV": {"r²SCAN+rVV10": 1.08, "rev-vdW-DF2": 0.94, "optB88-vdW": 1.08, "HSE06-D3(BJ)": 0.92, "ωB97M-V": 1.17, "spread": "0.25 eV (23%)"}, "vibrations": "calculated and estimated", "notes_on_the_results": {"doubts": ["Another proposed path, which might be lower, came to nothing in DFT."]}}, "other_reactions": [{"equation": "Hf(NMe₂)₄ → HfC₈H₂₄N₄(H)*, with what it took from the face in brackets", "no_result": "DFT followed it, but its top, its product or its rate was unsound, so its values are left out. As calculated it wasn't clearly faster than those that are given, though it might be."}, {"equation": "Hf(NMe₂)₄ → Hf(NMe₂)₃* + NMe₂*", "no_result": "DFT followed it, but its top, its product or its rate was unsound, so its values are left out. As calculated it wasn't clearly faster than those that are given, though it might be."}], "notes_on_the_results": {"doubts": ["The face has rearranged under the bound molecule, in that 1 of its Hf–O bonds parted. The binding includes that, and no barrier to it was searched for."]}}}, "comparison": {"about": "These are calculated steps on ideal slabs, and no forecast of whether or where a film grows, even where the methods agree. A rule that we built on such steps called 22 of 50 published cases of selective deposition rightly (44%), where always saying “no selectivity” gets 25. What follows comes from the same states as the rates above. The precursor's uptake is how often an empty site gains it for at least a second. Where the bound molecule stays that long, every collision is assumed to count, less any that a calculated saddle before that state turns back. Otherwise it's the collisions times the chance of its likeliest reaction that leaves its central atom there. It has a range where a product can fall back or carry that atom off, or where the whole molecule, if it ignored its neighbours, would fill most sites but leaves within a second, as the further step that uses that state up takes a second or no time. Where r²SCAN+rVV10 has a by-product leave within that second, its calculated exit is the further step, and gives no range.", "log10_of_the_precursor's_uptake_on_NiSi(010)_over_that_on_HfO₂": {"r²SCAN+rVV10": [0.0, 0.0, 0.0], "rev-vdW-DF2": [0.0, 0.0, 0.2], "optB88-vdW": [0.0, 0.0, 0.0], "spread": [0.0, 0.0, 0.2]}, "at_250_C": "By r²SCAN+rVV10, on NiSi(010) the precursor binds by 3.7 eV and stays, and is assumed to be taken up at every collision, which is an upper limit, as any barrier on its way in is left out. On HfO₂ the precursor is taken up by reacting (O–H* + Hf(NMe₂)₄ → O–Hf(NMe₂)₃* + HNMe₂), at about 10^4 s⁻¹. Its calculated uptake is within tenfold on the two by all 3 methods. It's over 1 s⁻¹ on both by all 3 methods."}, "run_times": {"about": "Measured hours of all the calculations that this pair draws on, most of which other records share. A card is a GPU.", "programs": ["dft", "dft", "PET-MAD-S 1.6.0", "simple-dftd3 1.7"], "r²SCAN+rVV10": {"core_hours": 935.35}, "rev-vdW-DF2": {"core_hours": 22.26}, "optB88-vdW": {"core_hours": 24.52}, "HSE06-D3(BJ)": {"core_hours": 3.02, "card_hours": 0.06}, "ωB97M-V": {"core_hours": 8.68, "card_hours": 0.14}, "searches, and other runs": {"core_hours": 129.56, "card_hours": 0.11}}}